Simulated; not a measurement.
{"formula": "Ca3Au4Al2", "space_group": "C2/m", "property": "Bader charges", "method": {"name": "r²SCAN, with Bader's analysis of the density", "program": "our DFT code", "known_error": "In our tests on over 100 crystals, our DFT code's and VASP's mean charges of an element differed by 0.01 e in the median, and by about 0.3 e at most, in perchlorates, where our DFT code's match a calculation with all the electrons."}, "notes": ["Sites are numbered by element in the order of the structure's list, and are given only where an element's atoms differ by 0.05 e or more.", "A Bader charge is not an oxidation state: in a salt it's usually smaller, and in an alloy it also counts how the atoms share the space.", "Our own script averages the atoms' charges, and gives any maximum of the density on a bond between two like atoms of a non-metal or metalloid to those atoms.", "Electrons between the atoms, as in an electride, count as an atom's unless the density has a maximum there.", "The values leave out spin–orbit coupling."], "values": {"mean_charges_e": {"Ca": 1.43, "Au": -1.8, "Al": 1.45}, "charges_of_unlike_sites_e": {"Ca1": 1.47, "Ca2": 1.41, "Au1": -2.13, "Au2": -1.47}, "mean_basin_volumes_Å3": {"Ca": 13.9, "Au": 33.8, "Al": 11.1}}, "structure": {"cell": {"a": 11.108, "b": 4.489, "c": 8.715, "beta": 113.47}, "sites": [["Ca", "2a", 0, 0, 0], ["Ca", "4i", 0.3678, 0, 0.3036], ["Au", "4i", 0.0924, 0, 0.4153], ["Au", "4i", 0.2809, 0, 0.9196], ["Al", "4i", 0.332, 0, 0.6584]], "relaxed_in": "r²SCAN", "starting_structure": "a calculated one from the Alexandria database"}, "ground_state": {"method": "r²SCAN", "program": "our DFT code", "energy_above_hull_meV_per_atom": 6, "magnetic_order": "none"}, "run_times": {"this_property": ["Our DFT code, r²SCAN single point with Bader charges (9 atoms, 480 k-points): 13 s on 16 vCPUs (AMD EPYC)."]}}